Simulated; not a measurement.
{"series": "Core levels after a step on several surfaces: MoOCl₄ dissociates at its bond to Cl", "what_changes": "the surface", "about": "These values are gathered from the members' own records, and the series may have further members that aren't given here. A pair of members is compared in the methods that have both. The methods disagree on it if two put it in opposite orders, each by more than any stated margin, and it's otherwise too close to tell if one is within that margin. Signs are counted likewise. A percentage is null where the mean size is within the margin. Agreement between methods doesn't show that they're right.", "quantities": [{"quantity": "Mo 3d5/2 binding energy from the Fermi level, in eV", "methods_and_checks": ["Plane-wave PAW DFT in VASP 6.6.1, as the difference of total energies with and without a core hole, corrected on a surface for the hole's periodic images. Each functional takes the same structure, which r²SCAN+rVV10 in our DFT code relaxed, mostly from a learned potential's proposal. Each element's binding energies are tied to one measured line, so the functionals' agreement on their size shows little, and it's their changes between members that test them. The runs have a frozen core, and on our test molecules r²SCAN's 2p shifts of Al, Si, P and S were on average 6 to 7% larger than all-electron PySCF's, by up to 0.6 eV, and some metals' were off by as large a share or more. A small shift whose initial- and final-state parts nearly cancel can be off by a larger one. A member with unlike atoms of an element gives the sort that its note names. Unless the quantity names an element, that atom can be of another element from one member to the next, as the one that binds comes first. Outside metals each face has its own zero, its vacuum level, so a change of binding energy between faces includes that of their potentials, and spectra wouldn't show it as it stands. Members can differ in their site and coverage, and their own records have the known errors."], "members": [{"member": "bare Al(111)", "note": "3d5/2 of Mo in Cl3MoO, bonded to O and 3 Cl, and to 2 Al of the surface; its sort is unchecked against measurements", "r²SCAN": 228.68, "RPBE": 228.57, "PBEsol": 228.54}, {"member": "bare Co(0001)", "note": "3d5/2 of Mo in Cl3MoO, bonded to O and 3 Cl, and to Co of the surface; its own record has a doubt; its sort is unchecked against measurements", "r²SCAN": 228.55, "RPBE": 228.58, "PBEsol": 228.6}, {"member": "bare Cu(111)", "note": "3d5/2 of Mo in Cl3MoO, bonded to O and 3 Cl, and to 2 Cu of the surface; its own record has a doubt; its sort is unchecked against measurements", "r²SCAN": 228.94, "RPBE": 228.77, "PBEsol": 228.75}, {"member": "bare Mo(110)", "note": "3d5/2 of Mo in Cl3MoO, bonded to O and 3 Cl, and to 3 Mo of the surface; its own record has a doubt; its sort is unchecked against measurements", "r²SCAN": 228.62, "RPBE": 228.52, "PBEsol": 228.51}, {"member": "bare Pt(111)", "note": "3d5/2 of Mo in Cl3MoO, bonded to O and 3 Cl, and to Pt of the surface; its own record has a doubt; its sort is unchecked against measurements", "r²SCAN": 229.37, "RPBE": 229.2, "PBEsol": 229.18}, {"member": "bare Rh(111)", "note": "3d5/2 of Mo in Cl3MoO, bonded to O and 3 Cl, and to 3 Rh of the surface; its sort is unchecked against measurements", "r²SCAN": 229.31, "RPBE": 229.17, "PBEsol": 229.16}, {"member": "bare Ru(0001)", "note": "3d5/2 of Mo in Cl3MoO, bonded to O and 3 Cl, and to 2 Ru of the surface; its own record has a doubt; its sort is unchecked against measurements", "r²SCAN": 228.79, "RPBE": 228.67, "PBEsol": 228.67}, {"member": "bare W(110)", "note": "3d5/2 of Mo in Cl3MoO, bonded to O and 3 Cl, and to 2 W of the surface; its own record has a doubt; its sort is unchecked against measurements", "r²SCAN": 227.92, "RPBE": 227.91, "PBEsol": 227.93}], "agreement": {"margin": 0.1, "all methods": {"on_each_member's_sign": {"agree": 8, "disagree": 0}, "on_each_pair's_order": {"agree": 21, "disagree": 0, "too_close_to_tell": 7}}, "RPBE against r²SCAN": {"on_each_member's_sign": {"agree": 8, "disagree": 0}, "on_each_pair's_order": {"agree": 21, "disagree": 0, "too_close_to_tell": 7}, "mean_difference": -0.0988, "mean_absolute_difference_as_percent_of_the_mean_size": 0.0, "mean_absolute_difference_in_changes_between_members_as_percent_of_their_mean_size": 15.5}, "PBEsol against r²SCAN": {"on_each_member's_sign": {"agree": 8, "disagree": 0}, "on_each_pair's_order": {"agree": 22, "disagree": 0, "too_close_to_tell": 6}, "mean_difference": -0.105, "mean_absolute_difference_as_percent_of_the_mean_size": 0.1, "mean_absolute_difference_in_changes_between_members_as_percent_of_their_mean_size": 18.8}}}, {"quantity": "Cl 2p3/2 binding energy from the Fermi level, in eV", "methods_and_checks": ["Plane-wave PAW DFT in VASP 6.6.1, as the difference of total energies with and without a core hole, corrected on a surface for the hole's periodic images. Each functional takes the same structure, which r²SCAN+rVV10 in our DFT code relaxed, mostly from a learned potential's proposal. Each element's binding energies are tied to one measured line, so the functionals' agreement on their size shows little, and it's their changes between members that test them. The runs have a frozen core, and on our test molecules r²SCAN's 2p shifts of Al, Si, P and S were on average 6 to 7% larger than all-electron PySCF's, by up to 0.6 eV, and some metals' were off by as large a share or more. A small shift whose initial- and final-state parts nearly cancel can be off by a larger one. A member with unlike atoms of an element gives the sort that its note names. Unless the quantity names an element, that atom can be of another element from one member to the next, as the one that binds comes first. Outside metals each face has its own zero, its vacuum level, so a change of binding energy between faces includes that of their potentials, and spectra wouldn't show it as it stands. Members can differ in their site and coverage, and their own records have the known errors."], "members": [{"member": "bare Al(111)", "note": "2p3/2 of Cl, bonded to Al of the surface; its sort is unchecked against measurements", "r²SCAN": 198.03, "RPBE": 198.07, "PBEsol": 198.13}, {"member": "bare Co(0001)", "note": "2p3/2 of Cl, bonded to 3 Co of the surface; its sort is unchecked against measurements", "r²SCAN": 198.59, "RPBE": 198.63, "PBEsol": 198.67}, {"member": "bare Cu(111)", "note": "2p3/2 of Cl, bonded to 3 Cu of the surface; its sort is unchecked against measurements", "r²SCAN": 198.28, "RPBE": 198.34, "PBEsol": 198.36}, {"member": "bare Mo(110)", "note": "2p3/2 of Cl, bonded to 3 Mo of the surface; its own record has a doubt; its sort is unchecked against measurements", "r²SCAN": 199.39, "RPBE": 199.41, "PBEsol": 199.46}, {"member": "bare Pt(111)", "note": "2p3/2 of Cl, bonded to 3 Pt of the surface; its own record has a doubt; its sort is unchecked against measurements", "r²SCAN": 198.35, "RPBE": 198.45, "PBEsol": 198.52}, {"member": "bare Rh(111)", "note": "2p3/2 of Cl, bonded to 3 Rh of the surface; its sort is unchecked against measurements", "r²SCAN": 198.5, "RPBE": 198.58, "PBEsol": 198.64}, {"member": "bare Ru(0001)", "note": "2p3/2 of Cl, bonded to 3 Ru of the surface; its own record has a doubt; its sort is unchecked against measurements", "r²SCAN": 198.81, "RPBE": 198.88, "PBEsol": 198.95}, {"member": "bare W(110)", "note": "2p3/2 of Cl, bonded to 3 W of the surface; its own record has a doubt; its sort is unchecked against measurements", "r²SCAN": 199.56, "RPBE": 199.6, "PBEsol": 199.63}], "agreement": {"margin": 0.1, "all methods": {"on_each_member's_sign": {"agree": 8, "disagree": 0}, "on_each_pair's_order": {"agree": 26, "disagree": 0, "too_close_to_tell": 2}}, "RPBE against r²SCAN": {"on_each_member's_sign": {"agree": 8, "disagree": 0}, "on_each_pair's_order": {"agree": 26, "disagree": 0, "too_close_to_tell": 2}, "mean_difference": 0.0562, "mean_absolute_difference_as_percent_of_the_mean_size": 0.0, "mean_absolute_difference_in_changes_between_members_as_percent_of_their_mean_size": 4.9}, "PBEsol against r²SCAN": {"on_each_member's_sign": {"agree": 8, "disagree": 0}, "on_each_pair's_order": {"agree": 26, "disagree": 0, "too_close_to_tell": 2}, "mean_difference": 0.106, "mean_absolute_difference_as_percent_of_the_mean_size": 0.1, "mean_absolute_difference_in_changes_between_members_as_percent_of_their_mean_size": 7.1}}}, {"quantity": "O 1s binding energy from the Fermi level, in eV", "methods_and_checks": ["Plane-wave PAW DFT in VASP 6.6.1, as the difference of total energies with and without a core hole, corrected on a surface for the hole's periodic images. Each functional takes the same structure, which r²SCAN+rVV10 in our DFT code relaxed, mostly from a learned potential's proposal. Each element's binding energies are tied to one measured line, so the functionals' agreement on their size shows little, and it's their changes between members that test them. The runs have a frozen core, and on our test molecules r²SCAN's 2p shifts of Al, Si, P and S were on average 6 to 7% larger than all-electron PySCF's, by up to 0.6 eV, and some metals' were off by as large a share or more. A small shift whose initial- and final-state parts nearly cancel can be off by a larger one. A member with unlike atoms of an element gives the sort that its note names. Unless the quantity names an element, that atom can be of another element from one member to the next, as the one that binds comes first. Outside metals each face has its own zero, its vacuum level, so a change of binding energy between faces includes that of their potentials, and spectra wouldn't show it as it stands. Members can differ in their site and coverage, and their own records have the known errors."], "members": [{"member": "bare Al(111)", "note": "1s of O in Cl3MoO, bonded to Mo, and to Al of the surface; its sort is unchecked against measurements", "r²SCAN": 530.1, "RPBE": 530.1, "PBEsol": 530.29}, {"member": "bare Co(0001)", "note": "1s of O in Cl3MoO, bonded to Mo, and to 3 Co of the surface; its sort is unchecked against measurements", "r²SCAN": 530.16, "RPBE": 530.36, "PBEsol": 530.63}, {"member": "bare Cu(111)", "note": "1s of O in Cl3MoO, bonded to Mo; its sort is unchecked against measurements", "r²SCAN": 529.89, "RPBE": 530.06, "PBEsol": 530.25}, {"member": "bare Mo(110)", "note": "1s of O in Cl3MoO, bonded to Mo; its own record has a doubt; its sort is unchecked against measurements", "r²SCAN": 529.51, "RPBE": 529.58, "PBEsol": 529.73}, {"member": "bare Pt(111)", "note": "1s of O in Cl3MoO, bonded to Mo; its own record has a doubt; its sort is unchecked against measurements", "r²SCAN": 530.14, "RPBE": 530.18, "PBEsol": 530.33}, {"member": "bare Rh(111)", "note": "1s of O in Cl3MoO, bonded to Mo; its sort is unchecked against measurements", "r²SCAN": 529.83, "RPBE": 529.86, "PBEsol": 529.98}, {"member": "bare Ru(0001)", "note": "1s of O in Cl3MoO, bonded to Mo, and to Ru of the surface; its own record has a doubt; its sort is unchecked against measurements", "r²SCAN": 529.9, "RPBE": 529.96, "PBEsol": 530.16}, {"member": "bare W(110)", "note": "1s of O in Cl3MoO, bonded to Mo, and to W of the surface; its own record has a doubt; its sort is unchecked against measurements", "r²SCAN": 529.9, "RPBE": 529.99, "PBEsol": 530.18}], "agreement": {"margin": 0.1, "all methods": {"on_each_member's_sign": {"agree": 8, "disagree": 0}, "on_each_pair's_order": {"agree": 17, "disagree": 0, "too_close_to_tell": 11}}, "RPBE against r²SCAN": {"on_each_member's_sign": {"agree": 8, "disagree": 0}, "on_each_pair's_order": {"agree": 18, "disagree": 0, "too_close_to_tell": 10}, "mean_difference": 0.0825, "mean_absolute_difference_as_percent_of_the_mean_size": 0.0, "mean_absolute_difference_in_changes_between_members_as_percent_of_their_mean_size": 33.6}, "PBEsol against r²SCAN": {"on_each_member's_sign": {"agree": 8, "disagree": 0}, "on_each_pair's_order": {"agree": 17, "disagree": 0, "too_close_to_tell": 11}, "mean_difference": 0.265, "mean_absolute_difference_as_percent_of_the_mean_size": 0.1, "mean_absolute_difference_in_changes_between_members_as_percent_of_their_mean_size": 50.5}}}, {"quantity": "shift from the substrate's own line, of a surface atom that the species has changed, in eV", "methods_and_checks": ["Plane-wave PAW DFT in VASP 6.6.1, as the difference of total energies with and without a core hole, corrected on a surface for the hole's periodic images. Each functional takes the same structure, which r²SCAN+rVV10 in our DFT code relaxed, mostly from a learned potential's proposal. Each element's binding energies are tied to one measured line, so the functionals' agreement on their size shows little, and it's their changes between members that test them. The runs have a frozen core, and on our test molecules r²SCAN's 2p shifts of Al, Si, P and S were on average 6 to 7% larger than all-electron PySCF's, by up to 0.6 eV, and some metals' were off by as large a share or more. A small shift whose initial- and final-state parts nearly cancel can be off by a larger one. A member with unlike atoms of an element gives the sort that its note names. Unless the quantity names an element, that atom can be of another element from one member to the next, as the one that binds comes first. Outside metals each face has its own zero, its vacuum level, so a change of binding energy between faces includes that of their potentials, and spectra wouldn't show it as it stands. Members can differ in their site and coverage, and their own records have the known errors."], "members": [{"member": "bare Al(111)", "note": "2p3/2 of surface Al bonded to 9 Al, and to O of the species; its sort is unchecked against measurements", "r²SCAN": 0.24, "RPBE": 0.27, "PBEsol": 0.25}, {"member": "bare Co(0001)", "note": "2p3/2 of surface Co bonded to 9 Co, and to O of the species; its own record has a doubt; its sort is unchecked against measurements", "r²SCAN": -0.06, "RPBE": -0.1, "PBEsol": -0.11}, {"member": "bare Cu(111)", "note": "2p3/2 of surface Cu bonded to 9 Cu, and to Cl of the species; its sort is unchecked against measurements", "r²SCAN": -0.17, "RPBE": -0.18, "PBEsol": -0.18}, {"member": "bare Mo(110)", "note": "3d5/2 of surface Mo bonded to 10 Mo, and to Cl of the species; its own record has a doubt; its sort is unchecked against measurements", "r²SCAN": -0.14, "RPBE": -0.16, "PBEsol": -0.16}, {"member": "bare Pt(111)", "note": "4f7/2 of surface Pt bonded to 9 Pt, and to Cl of the species; its own record has a doubt; its sort is unchecked against measurements", "r²SCAN": -0.09, "RPBE": -0.12, "PBEsol": -0.12}, {"member": "bare Rh(111)", "note": "3d5/2 of surface Rh bonded to 9 Rh, and to Mo of the species; its sort is unchecked against measurements", "r²SCAN": 0.07, "RPBE": 0.04, "PBEsol": 0.01}, {"member": "bare Ru(0001)", "note": "3d5/2 of surface Ru bonded to 9 Ru, and to O of the species; its own record has a doubt; its sort is unchecked against measurements", "r²SCAN": -0.07, "RPBE": -0.07, "PBEsol": -0.05}, {"member": "bare W(110)", "note": "4f7/2 of surface W bonded to 10 W, and to O of the species; its own record has a doubt; its sort is unchecked against measurements", "r²SCAN": 0.37, "RPBE": 0.32, "PBEsol": 0.32}], "agreement": {"margin": 0.1, "all methods": {"on_each_member's_sign": {"agree": 4, "disagree": 0, "too_close_to_tell": 4}, "on_each_pair's_order": {"agree": 16, "disagree": 0, "too_close_to_tell": 12}}, "RPBE against r²SCAN": {"on_each_member's_sign": {"agree": 4, "disagree": 0, "too_close_to_tell": 4}, "on_each_pair's_order": {"agree": 17, "disagree": 0, "too_close_to_tell": 11}, "mean_difference": -0.0187, "mean_absolute_difference_as_percent_of_the_mean_size": 17.4, "mean_absolute_difference_in_changes_between_members_as_percent_of_their_mean_size": 13.5}, "PBEsol against r²SCAN": {"on_each_member's_sign": {"agree": 4, "disagree": 0, "too_close_to_tell": 4}, "on_each_pair's_order": {"agree": 16, "disagree": 0, "too_close_to_tell": 12}, "mean_difference": -0.0237, "mean_absolute_difference_as_percent_of_the_mean_size": 20.7, "mean_absolute_difference_in_changes_between_members_as_percent_of_their_mean_size": 16.0}}}]}